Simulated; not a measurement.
{"formula": "Ba2YInTe5", "space_group": "Cmc2_1", "property": "an insulator's quasiparticle gap, as photoemission measures it", "method": {"name": "a repeat of G₀W₀, starting from the crystal as relaxed in r²SCAN+rVV10", "program": "VASP 6.6.1", "settings": {"start": "r²SCAN"}, "as_run": ["G₀W₀ was repeated only on a coarser k-mesh and with the smaller bases, with no estimate of the repeat's own error. The corrections for finer meshes and for the largest basis are our DFT code's in both results, and are unchecked."], "by_quantity": ["band gap, least direct gap: G₀W₀ from r²SCAN"], "the_first_calculation_in_general": "One step of many-body perturbation theory corrects a starting functional's band edges for screened exchange and correlation. Excitons, phonons and spin–orbit coupling, which usually lower absorption edges, are left out. Started from r²SCAN it averaged 0.1 eV above 24 simple solids' measured gaps, and started from HSE06 0.3, scattering by 0.2. From r²SCAN, shallow filled d levels left gaps too narrow, by 1.4 eV in CuCl and 0.5 in ZnO, probably partly because our basis is incomplete. Our DFT code calculates the quasiparticle levels. Our own scripts extrapolate them in plane waves and k-points, interpolate the corrections onto the crystal's denser bands, and for heavy atoms may estimate spin–orbit coupling from its effect in r²SCAN."}, "notes": ["VASP repeated G₀W₀ from r²SCAN on the ground state's structure, with its own PAW files, on 3 k-points. VASP also repeated the runs that extrapolate the basis, up to a cutoff of 165 eV in the screening, on a coarse mesh. The corrections for finer meshes and higher cutoffs are our DFT code's."], "caution": "Some of these results are doubtful; see the notes after them.", "structure": {"cell": {"a": 4.545, "b": 20.228, "c": 14.189}, "sites": [["Ba", "4a", 0, 0.1191, 0], ["Ba", "4a", 0, 0.1304, 0.3663], ["Y", "4a", 0, 0.2088, 0.6642], ["In", "4a", 0, 0.444, 0.249], ["Te", "4a", 0, 0.049, 0.6316], ["Te", "4a", 0, 0.2922, 0.0207], ["Te", "4a", 0, 0.3097, 0.3174], ["Te", "4a", 0, 0.3563, 0.681], ["Te", "4a", 0, 0.4956, 0.921]], "relaxed_in": "r²SCAN+rVV10", "starting_structure": "a measured one from the Crystallography Open Database"}, "values": {"band_gap_by_G₀W₀_from_r²SCAN_in_eV": 1.84, "least_direct_gap_by_G₀W₀_from_r²SCAN_in_eV": 1.84, "excess_of_the_least_direct_gap_over_the_band_gap_by_G₀W₀_from_r²SCAN_in_eV": 0}, "notes_on_the_results": {"notes": ["Band gap by G₀W₀: 1.84 eV with VASP's runs in place of those of our DFT code, against 1.79 from our DFT code alone.", "G₀W₀ was repeated only on a coarser k-mesh and with the smaller bases, with no estimate of the repeat's own error. The corrections for finer meshes and for the largest basis are our DFT code's in both results, and are unchecked."]}, "run_times": {"this_calculation": ["VASP, G₀W₀@r²SCAN quasiparticle energies with their ground state, 3 runs (18 atoms, 3 k-points): from 24 min (1,680 bands, 100 eV screening cutoff) to 1.7 h (3,300 bands, 165 eV screening cutoff) on 60 vCPUs, summing to 2.7 h."]}}